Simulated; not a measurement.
{"material": "amorphous La₀.₈Be₀.₂O₁.₄ on 4H-SiC", "family": "amorphous insulators on GaN and silicon carbide", "design": {"channel": "4H-SiC", "host": "La", "guest": "Be", "share": 0.2, "nitrogen": 0}, "what": "one periodic stack of amorphous La₀.₈Be₀.₂O₁.₄ and 4H-SiC(0001), with two interfaces", "formula": "Be8La32C120H24O68Si120", "method": "Quenched from the melt with the learned potential PET-MAD, and partly relaxed in r²SCAN with the channel's inner planes held. The barriers use this stack's line-up, HSE06 edges for the channel, and dielectric-dependent PBE0 edges for the vibrating glass. The channel is two mirrored halves, whose backs are capped with hydrogen and face each other across a gap.", "check_against_measurements": {"summary": "Barriers for holes were compared with 18 photoemission values from three groups, mostly of simple oxides on GaN. A change of insulator within one group's values was 0.63 eV off, against 1.03 eV for predicting no change, but among the metal oxides alone it was hardly better than predicting no change. Barriers for electrons failed the same check (1.6 eV off, no better than no change), and oxynitrides, the interface's own dipole and the other properties are unchecked.", "properties": {"barrier for holes": {"bar": "missed, with an error in a change of 0.63 eV, where 0.5 was allowed and predicting no change gives 1.03", "least_change_taken_as_resolved": "0.65 eV"}}, "failed": {"barrier for electrons": "an error in a change of 1.63 eV, against a bar of 0.50 and 1.60 for predicting no change"}}, "known_limit": "Against 12 measured cases on GaN and SiC, ten of this method's conduction edges were within about 0.8 eV, as often high as low. MgO's was about 3 eV too low, and that of an oxide of Al and Ti 1.5 eV too high. So a change in the barrier for electrons between insulators was no better than predicting none.", "caveats": ["By our own rule, a cell is partly crystallised if its cations' strongest Bragg peak is over half a perfect crystal's. Glassy ones have 0.15 to 0.4 of it, and some lie between.", "The hybrid's gaps of these glasses can miss those of real films by about 2 eV either way. Silica's is 9.9 eV against a measured 8.9 (Afanas'ev and Stesmans, 2000), and MgO's barriers on GaN are 2.3 eV for holes and 0.1 for electrons, against a measured 1.2 and 2.8 (Supardan and colleagues, 2019)."], "quench_ps": 13.8, "partly_crystallised": false, "strongest_bragg_peak_of_the_cations": 0.291, "barriers_ev": {"electrons": 0.368, "holes": 1.731}, "r2scan_gap_at_one_k_point_ev": 1.347, "largest_force_left_ev_angstrom": 0.269, "structure_from_learned_potential": {"lattice_angstrom": [[9.228, 5.328, 0.0], [-9.228, 5.328, 0.0], [0.0, 0.0, 46.399]], "sites_fractional": [["Si", 0.9985, 0.4993, 0.5874], ["Si", 0.1658, 0.8337, 0.5907], ["Si", 0.0019, 0.0037, 0.5916], ["Si", 0.1642, 0.3354, 0.5884], ["Si", 0.3297, 0.6662, 0.5909], ["Si", 0.3337, 0.1711, 0.5916], ["Si", 0.4989, 0.5016, 0.5932], ["Si", 0.6697, 0.8378, 0.5925], ["Si", 0.4998, 0.0008, 0.5917], ["Si", 0.6705, 0.3333, 0.592], ["Si", 0.8357, 0.6683, 0.5934], ["Si", 0.834, 0.1667, 0.5881], ["C", 0.1665, 0.6683, 0.5762], ["C", 0.3333, 0.0024, 0.5778], ["C", 0.1677, 0.1693, 0.5768], ["C", 0.3339, 0.5014, 0.5773], ["C", 0.4996, 0.8334, 0.578], ["C", 0.5027, 0.3363, 0.5785], ["C", 0.6674, 0.668, 0.5791], ["C", 0.8344, 0.0, 0.5766], ["C", 0.6659, 0.1661, 0.5769], ["C", 0.8321, 0.5019, 0.5771], ["C", 0.9996, 0.8347, 0.5778], ["C", 0.9987, 0.3336, 0.5747], ["Si", 0.1664, 0.6668, 0.536], ["Si", 0.3334, 0.0005, 0.5369], ["Si", 0.1668, 0.1666, 0.5364], ["Si", 0.3343, 0.5006, 0.5366], ["Si", 0.5001, 0.8334, 0.5371], ["Si", 0.5006, 0.3342, 0.5373], ["Si", 0.6668, 0.6667, 0.5376], ["Si", 0.8333, 0.9992, 0.5364], ["Si", 0.6658, 0.1664, 0.5364], ["Si", 0.833, 0.5005, 0.5366], ["Si", 0.9994, 0.8333, 0.537], ["Si", 0.9997, 0.3336, 0.5351], ["C", 0.1667, 0.5, 0.5229], ["C", 0.3333, 0.8333, 0.5229], ["C", 0.1667, 1.0, 0.5229], ["C", 0.3333, 0.3333, 0.5229], ["C", 0.5, 0.6667, 0.5229], ["C", 0.5, 0.1667, 0.5229], ["C", 0.6667, 0.5, 0.5229], ["C", 0.8333, 0.8333, 0.5229], ["C", 0.6667, 1.0, 0.5229], ["C", 0.8333, 0.3333, 0.5229], ["C", 0.0, 0.6667, 0.5229], ["C", 0.0, 0.1667, 0.5229], ["Si", 0.1667, 0.5, 0.4821], ["Si", 0.3333, 0.8333, 0.4821], ["Si", 0.1667, 1.0, 0.4821], ["Si", 0.3333, 0.3333, 0.4821], ["Si", 0.5, 0.6667, 0.4821], ["Si", 0.5, 0.1667, 0.4821], ["Si", 0.6667, 0.5, 0.4821], ["Si", 0.8333, 0.8333, 0.4821], ["Si", 0.6667, 1.0, 0.4821], ["Si", 0.8333, 0.3333, 0.4821], ["Si", 0.0, 0.6667, 0.4821], ["Si", 0.0, 0.1667, 0.4821], ["C", 0.1667, 0.6667, 0.4685], ["C", 0.3333, 0.0, 0.4685], ["C", 0.1667, 0.1667, 0.4685], ["C", 0.3333, 0.5, 0.4685], ["C", 0.5, 0.8333, 0.4685], ["C", 0.5, 0.3333, 0.4685], ["C", 0.6667, 0.6667, 0.4685], ["C", 0.8333, 0.0, 0.4685], ["C", 0.6667, 0.1667, 0.4685], ["C", 0.8333, 0.5, 0.4685], ["C", 0.0, 0.8333, 0.4685], ["C", 0.0, 0.3333, 0.4685], ["Si", 0.1667, 0.6667, 0.4278], ["Si", 0.3333, 0.0, 0.4278], ["Si", 0.1667, 0.1667, 0.4278], ["Si", 0.3333, 0.5, 0.4278], ["Si", 0.5, 0.8333, 0.4278], ["Si", 0.5, 0.3333, 0.4278], ["Si", 0.6667, 0.6667, 0.4278], ["Si", 0.8333, 0.0, 0.4278], ["Si", 0.6667, 0.1667, 0.4278], ["Si", 0.8333, 0.5, 0.4278], ["Si", 0.0, 0.8333, 0.4278], ["Si", 0.0, 0.3333, 0.4278], ["C", 1.0, 0.5, 0.4144], ["C", 0.1667, 0.8333, 0.4144], ["C", 0.0, 0.0, 0.4144], ["C", 0.1667, 0.3333, 0.4144], ["C", 0.3333, 0.6667, 0.4144], ["C", 0.3333, 0.1667, 0.4144], ["C", 0.5, 0.5, 0.4144], ["C", 0.6667, 0.8333, 0.4144], ["C", 0.5, 1.0, 0.4144], ["C", 0.6667, 0.3333, 0.4144], ["C", 0.8333, 0.6667, 0.4144], ["C", 0.8333, 0.1667, 0.4144], ["Si", 1.0, 0.5, 0.3736], ["Si", 0.1667, 0.8333, 0.3736], ["Si", 0.0, 0.0, 0.3736], ["Si", 0.1667, 0.3333, 0.3736], ["Si", 0.3333, 0.6667, 0.3736], ["Si", 0.3333, 0.1667, 0.3736], ["Si", 0.5, 0.5, 0.3736], ["Si", 0.6667, 0.8333, 0.3736], ["Si", 0.5, 1.0, 0.3736], ["Si", 0.6667, 0.3333, 0.3736], ["Si", 0.8333, 0.6667, 0.3736], ["Si", 0.8333, 0.1667, 0.3736], ["C", 0.1667, 0.6667, 0.36], ["C", 0.3333, 0.0, 0.36], ["C", 0.1667, 0.1667, 0.36], ["C", 0.3333, 0.5, 0.36], ["C", 0.5, 0.8333, 0.36], ["C", 0.5, 0.3333, 0.36], ["C", 0.6667, 0.6667, 0.36], ["C", 0.8333, 0.0, 0.36], ["C", 0.6667, 0.1667, 0.36], ["C", 0.8333, 0.5, 0.36], ["C", 0.0, 0.8333, 0.36], ["C", 0.0, 0.3333, 0.36], ["H", 0.1667, 0.6667, 0.3369], ["H", 0.3333, 0.0, 0.3369], ["H", 0.1667, 0.1667, 0.3369], ["H", 0.3333, 0.5, 0.3369], ["H", 0.5, 0.8333, 0.3369], ["H", 0.5, 0.3333, 0.3369], ["H", 0.6667, 0.6667, 0.3369], ["H", 0.8333, 0.0, 0.3369], ["H", 0.6667, 0.1667, 0.3369], ["H", 0.8333, 0.5, 0.3369], ["H", 0.0, 0.8333, 0.3369], ["H", 0.0, 0.3333, 0.3369], ["Si", 0.9954, 0.4979, 0.997], ["Si", 0.1653, 0.8309, 0.9998], ["Si", 0.0027, 0.9971, 0.0015], ["Si", 0.1692, 0.332, 0.998], ["Si", 0.3369, 0.6692, 0.999], ["Si", 0.3307, 0.1618, 0.0016], ["Si", 0.5044, 0.5071, 0.0016], ["Si", 0.6713, 0.8349, 0.002], ["Si", 0.5006, 0.9985, 0.0002], ["Si", 0.6568, 0.3255, 0.9984], ["Si", 0.8306, 0.6656, 0.0005], ["Si", 0.8361, 0.1671, 0.9989], ["C", 0.165, 0.6637, 0.0118], ["C", 0.3332, 0.9969, 0.0141], ["C", 0.1674, 0.1667, 0.0138], ["C", 0.3332, 0.5004, 0.0128], ["C", 0.5022, 0.8341, 0.0136], ["C", 0.4968, 0.3328, 0.013], ["C", 0.669, 0.6685, 0.0156], ["C", 0.8375, 0.0025, 0.0137], ["C", 0.6675, 0.1661, 0.0128], ["C", 0.8279, 0.4949, 0.0115], ["C", 0.9991, 0.8292, 0.0142], ["C", 0.0025, 0.3351, 0.0117], ["Si", 0.1659, 0.6657, 0.0535], ["Si", 0.3331, 0.9991, 0.0546], ["Si", 0.1669, 0.1672, 0.0545], ["Si", 0.3327, 0.4999, 0.0539], ["Si", 0.5, 0.8334, 0.0544], ["Si", 0.4997, 0.3333, 0.0543], ["Si", 0.6673, 0.6671, 0.0553], ["Si", 0.8342, 0.0009, 0.0544], ["Si", 0.6672, 0.1669, 0.0539], ["Si", 0.8323, 0.4985, 0.0535], ["Si", 0.9997, 0.8324, 0.0546], ["Si", 0.0007, 0.3341, 0.0533], ["C", 0.1667, 0.5, 0.0677], ["C", 0.3333, 0.8333, 0.0677], ["C", 0.1667, 1.0, 0.0677], ["C", 0.3333, 0.3333, 0.0677], ["C", 0.5, 0.6667, 0.0677], ["C", 0.5, 0.1667, 0.0677], ["C", 0.6667, 0.5, 0.0677], ["C", 0.8333, 0.8333, 0.0677], ["C", 0.6667, 1.0, 0.0677], ["C", 0.8333, 0.3333, 0.0677], ["C", 0.0, 0.6667, 0.0677], ["C", 0.0, 0.1667, 0.0677], ["Si", 0.1667, 0.5, 0.1085], ["Si", 0.3333, 0.8333, 0.1085], ["Si", 0.1667, 1.0, 0.1085], ["Si", 0.3333, 0.3333, 0.1085], ["Si", 0.5, 0.6667, 0.1085], ["Si", 0.5, 0.1667, 0.1085], ["Si", 0.6667, 0.5, 0.1085], ["Si", 0.8333, 0.8333, 0.1085], ["Si", 0.6667, 1.0, 0.1085], ["Si", 0.8333, 0.3333, 0.1085], ["Si", 0.0, 0.6667, 0.1085], ["Si", 0.0, 0.1667, 0.1085], ["C", 0.1667, 0.6667, 0.1221], ["C", 0.3333, 0.0, 0.1221], ["C", 0.1667, 0.1667, 0.1221], ["C", 0.3333, 0.5, 0.1221], ["C", 0.5, 0.8333, 0.1221], ["C", 0.5, 0.3333, 0.1221], ["C", 0.6667, 0.6667, 0.1221], ["C", 0.8333, 0.0, 0.1221], ["C", 0.6667, 0.1667, 0.1221], ["C", 0.8333, 0.5, 0.1221], ["C", 0.0, 0.8333, 0.1221], ["C", 0.0, 0.3333, 0.1221], ["Si", 0.1667, 0.6667, 0.1628], ["Si", 0.3333, 0.0, 0.1628], ["Si", 0.1667, 0.1667, 0.1628], ["Si", 0.3333, 0.5, 0.1628], ["Si", 0.5, 0.8333, 0.1628], ["Si", 0.5, 0.3333, 0.1628], ["Si", 0.6667, 0.6667, 0.1628], ["Si", 0.8333, 0.0, 0.1628], ["Si", 0.6667, 0.1667, 0.1628], ["Si", 0.8333, 0.5, 0.1628], ["Si", 0.0, 0.8333, 0.1628], ["Si", 0.0, 0.3333, 0.1628], ["C", 1.0, 0.5, 0.1762], ["C", 0.1667, 0.8333, 0.1762], ["C", 0.0, 0.0, 0.1762], ["C", 0.1667, 0.3333, 0.1762], ["C", 0.3333, 0.6667, 0.1762], ["C", 0.3333, 0.1667, 0.1762], ["C", 0.5, 0.5, 0.1762], ["C", 0.6667, 0.8333, 0.1762], ["C", 0.5, 1.0, 0.1762], ["C", 0.6667, 0.3333, 0.1762], ["C", 0.8333, 0.6667, 0.1762], ["C", 0.8333, 0.1667, 0.1762], ["Si", 1.0, 0.5, 0.2171], ["Si", 0.1667, 0.8333, 0.2171], ["Si", 0.0, 0.0, 0.2171], ["Si", 0.1667, 0.3333, 0.2171], ["Si", 0.3333, 0.6667, 0.2171], ["Si", 0.3333, 0.1667, 0.2171], ["Si", 0.5, 0.5, 0.2171], ["Si", 0.6667, 0.8333, 0.2171], ["Si", 0.5, 1.0, 0.2171], ["Si", 0.6667, 0.3333, 0.2171], ["Si", 0.8333, 0.6667, 0.2171], ["Si", 0.8333, 0.1667, 0.2171], ["C", 0.1667, 0.6667, 0.2307], ["C", 0.3333, 0.0, 0.2307], ["C", 0.1667, 0.1667, 0.2307], ["C", 0.3333, 0.5, 0.2307], ["C", 0.5, 0.8333, 0.2307], ["C", 0.5, 0.3333, 0.2307], ["C", 0.6667, 0.6667, 0.2307], ["C", 0.8333, 0.0, 0.2307], ["C", 0.6667, 0.1667, 0.2307], ["C", 0.8333, 0.5, 0.2307], ["C", 0.0, 0.8333, 0.2307], ["C", 0.0, 0.3333, 0.2307], ["H", 0.1667, 0.6667, 0.2537], ["H", 0.3333, 0.0, 0.2537], ["H", 0.1667, 0.1667, 0.2537], ["H", 0.3333, 0.5, 0.2537], ["H", 0.5, 0.8333, 0.2537], ["H", 0.5, 0.3333, 0.2537], ["H", 0.6667, 0.6667, 0.2537], ["H", 0.8333, 0.0, 0.2537], ["H", 0.6667, 0.1667, 0.2537], ["H", 0.8333, 0.5, 0.2537], ["H", 0.0, 0.8333, 0.2537], ["H", 0.0, 0.3333, 0.2537], ["O", 0.0266, 0.9958, 0.9666], ["La", 0.2251, 0.5766, 0.7858], ["La", 0.1813, 0.5179, 0.9306], ["O", 0.8235, 0.0424, 0.6923], ["O", 0.4958, 0.918, 0.6873], ["O", 0.0907, 0.778, 0.6871], ["La", 0.0132, 0.896, 0.8468], ["O", 0.7605, 0.8337, 0.8379], ["La", 0.9712, 0.7181, 0.9247], ["O", 0.5349, 0.2117, 0.6785], ["O", 0.3117, 0.6578, 0.6257], ["O", 0.3461, 0.4727, 0.9012], ["O", 0.8762, 0.2626, 0.828], ["La", 0.2531, 0.2979, 0.6638], ["O", 0.6188, 0.4192, 0.8983], ["O", 0.1718, 0.0835, 0.683], ["O", 0.5024, 0.0061, 0.6267], ["La", 0.6612, 0.4832, 0.6625], ["O", 0.9666, 0.4592, 0.7707], ["O", 0.668, 0.7043, 0.9205], ["O", 0.3504, 0.6807, 0.964], ["O", 0.4352, 0.3792, 0.8484], ["O", 0.6156, 0.293, 0.963], ["La", 0.5208, 0.2488, 0.7261], ["Be", 0.1684, 0.9921, 0.9543], ["O", 0.0054, 0.0913, 0.8724], ["O", 0.8783, 0.6938, 0.877], ["O", 0.5177, 0.8161, 0.8781], ["O", 0.1596, 0.8438, 0.9645], ["O", 0.1663, 0.8238, 0.6256], ["La", 0.4907, 0.7196, 0.6607], ["O", 0.081, 0.9503, 0.7959], ["La", 0.2053, 0.3296, 0.8633], ["Be", 0.4609, 0.1186, 0.9518], ["La", 0.6245, 0.629, 0.8748], ["O", 0.4976, 0.0049, 0.9645], ["O", 0.7325, 0.2501, 0.8763], ["La", 0.6624, 0.9614, 0.7294], ["O", 0.3288, 0.1782, 0.6267], ["Be", 0.9927, 0.2822, 0.6376], ["La", 0.7517, 0.2514, 0.786], ["O", 0.4206, 0.7336, 0.7469], ["O", 0.6802, 0.7006, 0.6823], ["O", 0.4393, 0.5575, 0.7896], ["La", 0.3253, 0.9773, 0.7901], ["O", 0.8151, 0.669, 0.9651], ["La", 0.9454, 0.67, 0.7817], ["La", 0.4301, 0.532, 0.7349], ["La", 0.9104, 0.4967, 0.8547], ["O", 0.0084, 0.014, 0.6262], ["O", 0.4439, 0.4084, 0.695], ["La", 0.9755, 0.3782, 0.7182], ["O", 0.1442, 0.9825, 0.9198], ["O", 0.1113, 0.6447, 0.8977], ["O", 0.9922, 0.3342, 0.6677], ["Be", 0.0347, 0.3376, 0.8224], ["O", 0.8511, 0.1785, 0.6229], ["O", 0.6827, 0.8283, 0.967], ["O", 0.7397, 0.2267, 0.7313], ["O", 0.7653, 0.4833, 0.815], ["La", 0.445, 0.3671, 0.9317], ["O", 0.2484, 0.6039, 0.6895], ["O", 0.689, 0.7563, 0.7503], ["O", 0.3965, 0.8063, 0.812], ["O", 0.8992, 0.7048, 0.7318], ["O", 0.0087, 0.3194, 0.9066], ["La", 0.2891, 0.7584, 0.8582], ["O", 0.8415, 0.6624, 0.6285], ["La", 0.7687, 0.0526, 0.8614], ["O", 0.4365, 0.1145, 0.9174], ["O", 0.8404, 0.166, 0.9637], ["La", 0.6935, 0.1384, 0.6619], ["Be", 0.952, 0.6676, 0.7044], ["O", 0.1279, 0.2797, 0.8101], ["La", 0.9795, 0.1074, 0.9278], ["O", 0.4458, 0.0216, 0.7465], ["Be", 0.7399, 0.6522, 0.7399], ["La", 0.6139, 0.8056, 0.7958], ["La", 0.2866, 0.8044, 0.7199], ["La", 0.3123, 0.0028, 0.659], ["O", 0.6873, 0.3342, 0.6267], ["O", 0.1777, 0.3261, 0.9624], ["O", 0.3426, 0.2168, 0.767], ["La", 0.5124, 0.2163, 0.8651], ["O", 0.6362, 0.4877, 0.75], ["O", 0.7501, 0.047, 0.9111], ["O", 0.4884, 0.5008, 0.6286], ["O", 0.3253, 0.1377, 0.9654], ["La", 0.546, 0.8503, 0.9293], ["Be", 0.2825, 0.0152, 0.9032], ["La", 0.1044, 0.1524, 0.77], ["O", 0.677, 0.8507, 0.6275], ["O", 0.1772, 0.754, 0.7655], ["La", 0.5154, 0.3959, 0.7998], ["O", 0.76, 0.0411, 0.7774], ["O", 0.9832, 0.4985, 0.9611], ["La", 0.7757, 0.2786, 0.9261], ["O", 0.5253, 0.174, 0.8142], ["O", 0.8816, 0.5134, 0.6909], ["O", 0.5312, 0.5366, 0.9667], ["O", 0.1413, 0.337, 0.6232], ["Be", 0.6789, 0.685, 0.9539], ["O", 0.0757, 0.7177, 0.8292], ["La", 0.0817, 0.597, 0.6536], ["O", 0.1724, 0.3806, 0.7452], ["O", 0.2791, 0.9816, 0.8704], ["O", 0.1354, 0.4872, 0.8391], ["La", 0.906, 0.9008, 0.6682]]}, "structure_after_r2scan": {"lattice_angstrom": [[9.228, 5.328, 0.0], [-9.228, 5.328, 0.0], [0.0, 0.0, 46.399]], "sites_fractional": [["Si", 0.9982, 0.5006, 0.5808], ["Si", 0.165, 0.8359, 0.5908], ["Si", 0.0017, 0.0054, 0.5915], ["Si", 0.166, 0.3367, 0.5887], ["Si", 0.3324, 0.6665, 0.5911], ["Si", 0.3334, 0.172, 0.5917], ["Si", 0.4994, 0.5022, 0.5932], ["Si", 0.6695, 0.8377, 0.5925], ["Si", 0.4998, 0.0012, 0.5918], ["Si", 0.6694, 0.3322, 0.592], ["Si", 0.8354, 0.6714, 0.5934], ["Si", 0.832, 0.1659, 0.5882], ["C", 0.1669, 0.6686, 0.5766], ["C", 0.3331, 0.0027, 0.578], ["C", 0.1676, 0.1705, 0.5769], ["C", 0.3343, 0.5019, 0.5773], ["C", 0.4997, 0.834, 0.5781], ["C", 0.503, 0.3367, 0.5786], ["C", 0.6673, 0.6685, 0.579], ["C", 0.834, 0.0008, 0.5767], ["C", 0.6656, 0.1665, 0.5768], ["C", 0.8321, 0.5029, 0.5773], ["C", 0.9994, 0.8359, 0.5778], ["C", 0.9987, 0.3339, 0.5748], ["Si", 0.1675, 0.6677, 0.5353], ["Si", 0.3333, 0.001, 0.5371], ["Si", 0.1673, 0.167, 0.5365], ["Si", 0.3349, 0.5005, 0.5367], ["Si", 0.5005, 0.8333, 0.5372], ["Si", 0.5004, 0.3337, 0.5374], ["Si", 0.6669, 0.6673, 0.5376], ["Si", 0.8327, 0.999, 0.5365], ["Si", 0.6652, 0.1657, 0.5365], ["Si", 0.832, 0.5007, 0.5357], ["Si", 0.9993, 0.8342, 0.5371], ["Si", 0.9997, 0.3327, 0.5345], ["C", 0.1667, 0.5, 0.5229], ["C", 0.3333, 0.8333, 0.5229], ["C", 0.1667, 1.0, 0.5229], ["C", 0.3333, 0.3333, 0.5229], ["C", 0.5, 0.6667, 0.5229], ["C", 0.5, 0.1667, 0.5229], ["C", 0.6667, 0.5, 0.5229], ["C", 0.8333, 0.8333, 0.5229], ["C", 0.6667, 1.0, 0.5229], ["C", 0.8333, 0.3333, 0.5229], ["C", 0.0, 0.6667, 0.5229], ["C", 0.0, 0.1667, 0.5229], ["Si", 0.1667, 0.5, 0.4821], ["Si", 0.3333, 0.8333, 0.4821], ["Si", 0.1667, 1.0, 0.4821], ["Si", 0.3333, 0.3333, 0.4821], ["Si", 0.5, 0.6667, 0.4821], ["Si", 0.5, 0.1667, 0.4821], ["Si", 0.6667, 0.5, 0.4821], ["Si", 0.8333, 0.8333, 0.4821], ["Si", 0.6667, 1.0, 0.4821], ["Si", 0.8333, 0.3333, 0.4821], ["Si", 0.0, 0.6667, 0.4821], ["Si", 0.0, 0.1667, 0.4821], ["C", 0.1667, 0.6667, 0.4685], ["C", 0.3333, 0.0, 0.4685], ["C", 0.1667, 0.1667, 0.4685], ["C", 0.3333, 0.5, 0.4685], ["C", 0.5, 0.8333, 0.4685], ["C", 0.5, 0.3333, 0.4685], ["C", 0.6667, 0.6667, 0.4685], ["C", 0.8333, 0.0, 0.4685], ["C", 0.6667, 0.1667, 0.4685], ["C", 0.8333, 0.5, 0.4685], ["C", 0.0, 0.8333, 0.4685], ["C", 0.0, 0.3333, 0.4685], ["Si", 0.1667, 0.6667, 0.4278], ["Si", 0.3333, 0.0, 0.4278], ["Si", 0.1667, 0.1667, 0.4278], ["Si", 0.3333, 0.5, 0.4278], ["Si", 0.5, 0.8333, 0.4278], ["Si", 0.5, 0.3333, 0.4278], ["Si", 0.6667, 0.6667, 0.4278], ["Si", 0.8333, 0.0, 0.4278], ["Si", 0.6667, 0.1667, 0.4278], ["Si", 0.8333, 0.5, 0.4278], ["Si", 0.0, 0.8333, 0.4278], ["Si", 0.0, 0.3333, 0.4278], ["C", 1.0, 0.5, 0.4144], ["C", 0.1667, 0.8333, 0.4144], ["C", 0.0, 0.0, 0.4144], ["C", 0.1667, 0.3333, 0.4144], ["C", 0.3333, 0.6667, 0.4144], ["C", 0.3333, 0.1667, 0.4144], ["C", 0.5, 0.5, 0.4144], ["C", 0.6667, 0.8333, 0.4144], ["C", 0.5, 1.0, 0.4144], ["C", 0.6667, 0.3333, 0.4144], ["C", 0.8333, 0.6667, 0.4144], ["C", 0.8333, 0.1667, 0.4144], ["Si", 1.0, 0.5, 0.3736], ["Si", 0.1667, 0.8333, 0.3736], ["Si", 0.0, 0.0, 0.3736], ["Si", 0.1667, 0.3333, 0.3736], ["Si", 0.3333, 0.6667, 0.3736], ["Si", 0.3333, 0.1667, 0.3736], ["Si", 0.5, 0.5, 0.3736], ["Si", 0.6667, 0.8333, 0.3736], ["Si", 0.5, 1.0, 0.3736], ["Si", 0.6667, 0.3333, 0.3736], ["Si", 0.8333, 0.6667, 0.3736], ["Si", 0.8333, 0.1667, 0.3736], ["C", 0.1667, 0.6667, 0.36], ["C", 0.3333, 0.0, 0.36], ["C", 0.1667, 0.1667, 0.36], ["C", 0.3333, 0.5, 0.36], ["C", 0.5, 0.8333, 0.36], ["C", 0.5, 0.3333, 0.36], ["C", 0.6667, 0.6667, 0.36], ["C", 0.8333, 0.0, 0.36], ["C", 0.6667, 0.1667, 0.36], ["C", 0.8333, 0.5, 0.36], ["C", 0.0, 0.8333, 0.36], ["C", 0.0, 0.3333, 0.36], ["H", 0.1667, 0.6667, 0.3369], ["H", 0.3333, 0.0, 0.3369], ["H", 0.1667, 0.1667, 0.3369], ["H", 0.3333, 0.5, 0.3369], ["H", 0.5, 0.8333, 0.3369], ["H", 0.5, 0.3333, 0.3369], ["H", 0.6667, 0.6667, 0.3369], ["H", 0.8333, 0.0, 0.3369], ["H", 0.6667, 0.1667, 0.3369], ["H", 0.8333, 0.5, 0.3369], ["H", 0.0, 0.8333, 0.3369], ["H", 0.0, 0.3333, 0.3369], ["Si", 0.9967, 0.4987, 0.9969], ["Si", 0.1651, 0.8314, 0.0], ["Si", 0.0019, 0.9977, 0.0007], ["Si", 0.1658, 0.3331, 0.9989], ["Si", 0.3371, 0.6693, 0.9986], ["Si", 0.3305, 0.1628, 0.0014], ["Si", 0.5011, 0.5037, 0.0025], ["Si", 0.67, 0.8325, 0.0021], ["Si", 0.5003, 0.9994, 0.9999], ["Si", 0.6592, 0.3275, 0.9989], ["Si", 0.8298, 0.6645, 0.001], ["Si", 0.8349, 0.1655, 0.9983], ["C", 0.1658, 0.6645, 0.0118], ["C", 0.3329, 0.9975, 0.014], ["C", 0.1666, 0.167, 0.0136], ["C", 0.3319, 0.5006, 0.0132], ["C", 0.5019, 0.8345, 0.0133], ["C", 0.4969, 0.3318, 0.0135], ["C", 0.6677, 0.6668, 0.0159], ["C", 0.8363, 0.0011, 0.0134], ["C", 0.6673, 0.1658, 0.0128], ["C", 0.8296, 0.4957, 0.0119], ["C", 0.9986, 0.83, 0.0141], ["C", 0.9993, 0.3342, 0.0121], ["Si", 0.1661, 0.6657, 0.0533], ["Si", 0.3332, 0.9991, 0.0544], ["Si", 0.1666, 0.167, 0.0543], ["Si", 0.3323, 0.5001, 0.054], ["Si", 0.4999, 0.8335, 0.0541], ["Si", 0.4994, 0.3328, 0.0544], ["Si", 0.6671, 0.6668, 0.0554], ["Si", 0.8342, 0.0007, 0.0541], ["Si", 0.6673, 0.1667, 0.0537], ["Si", 0.8327, 0.4986, 0.0535], ["Si", 0.9995, 0.8325, 0.0544], ["Si", 0.9998, 0.3339, 0.0533], ["C", 0.1667, 0.5, 0.0677], ["C", 0.3333, 0.8333, 0.0677], ["C", 0.1667, 1.0, 0.0677], ["C", 0.3333, 0.3333, 0.0677], ["C", 0.5, 0.6667, 0.0677], ["C", 0.5, 0.1667, 0.0677], ["C", 0.6667, 0.5, 0.0677], ["C", 0.8333, 0.8333, 0.0677], ["C", 0.6667, 1.0, 0.0677], ["C", 0.8333, 0.3333, 0.0677], ["C", 0.0, 0.6667, 0.0677], ["C", 0.0, 0.1667, 0.0677], ["Si", 0.1667, 0.5, 0.1085], ["Si", 0.3333, 0.8333, 0.1085], ["Si", 0.1667, 1.0, 0.1085], ["Si", 0.3333, 0.3333, 0.1085], ["Si", 0.5, 0.6667, 0.1085], ["Si", 0.5, 0.1667, 0.1085], ["Si", 0.6667, 0.5, 0.1085], ["Si", 0.8333, 0.8333, 0.1085], ["Si", 0.6667, 1.0, 0.1085], ["Si", 0.8333, 0.3333, 0.1085], ["Si", 0.0, 0.6667, 0.1085], ["Si", 0.0, 0.1667, 0.1085], ["C", 0.1667, 0.6667, 0.1221], ["C", 0.3333, 0.0, 0.1221], ["C", 0.1667, 0.1667, 0.1221], ["C", 0.3333, 0.5, 0.1221], ["C", 0.5, 0.8333, 0.1221], ["C", 0.5, 0.3333, 0.1221], ["C", 0.6667, 0.6667, 0.1221], ["C", 0.8333, 0.0, 0.1221], ["C", 0.6667, 0.1667, 0.1221], ["C", 0.8333, 0.5, 0.1221], ["C", 0.0, 0.8333, 0.1221], ["C", 0.0, 0.3333, 0.1221], ["Si", 0.1667, 0.6667, 0.1628], ["Si", 0.3333, 0.0, 0.1628], ["Si", 0.1667, 0.1667, 0.1628], ["Si", 0.3333, 0.5, 0.1628], ["Si", 0.5, 0.8333, 0.1628], ["Si", 0.5, 0.3333, 0.1628], ["Si", 0.6667, 0.6667, 0.1628], ["Si", 0.8333, 0.0, 0.1628], ["Si", 0.6667, 0.1667, 0.1628], ["Si", 0.8333, 0.5, 0.1628], ["Si", 0.0, 0.8333, 0.1628], ["Si", 0.0, 0.3333, 0.1628], ["C", 1.0, 0.5, 0.1762], ["C", 0.1667, 0.8333, 0.1762], ["C", 0.0, 0.0, 0.1762], ["C", 0.1667, 0.3333, 0.1762], ["C", 0.3333, 0.6667, 0.1762], ["C", 0.3333, 0.1667, 0.1762], ["C", 0.5, 0.5, 0.1762], ["C", 0.6667, 0.8333, 0.1762], ["C", 0.5, 1.0, 0.1762], ["C", 0.6667, 0.3333, 0.1762], ["C", 0.8333, 0.6667, 0.1762], ["C", 0.8333, 0.1667, 0.1762], ["Si", 1.0, 0.5, 0.2171], ["Si", 0.1667, 0.8333, 0.2171], ["Si", 0.0, 0.0, 0.2171], ["Si", 0.1667, 0.3333, 0.2171], ["Si", 0.3333, 0.6667, 0.2171], ["Si", 0.3333, 0.1667, 0.2171], ["Si", 0.5, 0.5, 0.2171], ["Si", 0.6667, 0.8333, 0.2171], ["Si", 0.5, 1.0, 0.2171], ["Si", 0.6667, 0.3333, 0.2171], ["Si", 0.8333, 0.6667, 0.2171], ["Si", 0.8333, 0.1667, 0.2171], ["C", 0.1667, 0.6667, 0.2307], ["C", 0.3333, 0.0, 0.2307], ["C", 0.1667, 0.1667, 0.2307], ["C", 0.3333, 0.5, 0.2307], ["C", 0.5, 0.8333, 0.2307], ["C", 0.5, 0.3333, 0.2307], ["C", 0.6667, 0.6667, 0.2307], ["C", 0.8333, 0.0, 0.2307], ["C", 0.6667, 0.1667, 0.2307], ["C", 0.8333, 0.5, 0.2307], ["C", 0.0, 0.8333, 0.2307], ["C", 0.0, 0.3333, 0.2307], ["H", 0.1667, 0.6667, 0.2537], ["H", 0.3333, 0.0, 0.2537], ["H", 0.1667, 0.1667, 0.2537], ["H", 0.3333, 0.5, 0.2537], ["H", 0.5, 0.8333, 0.2537], ["H", 0.5, 0.3333, 0.2537], ["H", 0.6667, 0.6667, 0.2537], ["H", 0.8333, 0.0, 0.2537], ["H", 0.6667, 0.1667, 0.2537], ["H", 0.8333, 0.5, 0.2537], ["H", 0.0, 0.8333, 0.2537], ["H", 0.0, 0.3333, 0.2537], ["O", 0.027, 0.9978, 0.9657], ["La", 0.2438, 0.5912, 0.7863], ["La", 0.1899, 0.5206, 0.9297], ["O", 0.8086, 0.0226, 0.6895], ["O", 0.4935, 0.9187, 0.6873], ["O", 0.0979, 0.7764, 0.6855], ["La", 0.0438, 0.919, 0.848], ["O", 0.776, 0.8564, 0.8389], ["La", 0.9761, 0.7182, 0.9268], ["O", 0.5357, 0.2128, 0.6789], ["O", 0.313, 0.6591, 0.6259], ["O", 0.2923, 0.3734, 0.9082], ["O", 0.8907, 0.2986, 0.8311], ["La", 0.2506, 0.2949, 0.6645], ["O", 0.6971, 0.4302, 0.8972], ["O", 0.164, 0.0775, 0.6824], ["O", 0.5036, 0.0071, 0.6269], ["La", 0.6565, 0.479, 0.6619], ["O", 0.9819, 0.4735, 0.7716], ["O", 0.6474, 0.6654, 0.9217], ["O", 0.3513, 0.682, 0.9634], ["O", 0.4805, 0.4206, 0.8506], ["O", 0.6255, 0.3028, 0.9634], ["La", 0.5372, 0.258, 0.7265], ["Be", 0.1696, 0.9936, 0.954], ["O", 0.0585, 0.1297, 0.8696], ["O", 0.9003, 0.7276, 0.8782], ["O", 0.4699, 0.7391, 0.8846], ["O", 0.1601, 0.8458, 0.9647], ["O", 0.1636, 0.8211, 0.6256], ["La", 0.4944, 0.7227, 0.6612], ["O", 0.0992, 0.9685, 0.7965], ["La", 0.2445, 0.3638, 0.8609], ["Be", 0.4526, 0.114, 0.9514], ["La", 0.6553, 0.6581, 0.8734], ["O", 0.4981, 0.0071, 0.964], ["O", 0.6909, 0.1754, 0.8796], ["La", 0.6724, 0.9663, 0.7299], ["O", 0.3287, 0.1796, 0.6268], ["Be", 0.9929, 0.2729, 0.6387], ["La", 0.7733, 0.2666, 0.7865], ["O", 0.4363, 0.7436, 0.7455], ["O", 0.6741, 0.6918, 0.6848], ["O", 0.4573, 0.5742, 0.7908], ["La", 0.3437, 0.9947, 0.7901], ["O", 0.8119, 0.6635, 0.9657], ["La", 0.9619, 0.6892, 0.7823], ["La", 0.4481, 0.5406, 0.7346], ["La", 0.9254, 0.5228, 0.8577], ["O", 0.0076, 0.0178, 0.6261], ["O", 0.4407, 0.4039, 0.6953], ["La", 0.9929, 0.3943, 0.7185], ["O", 0.1501, 0.9823, 0.9194], ["O", 0.1179, 0.6533, 0.8971], ["O", 0.9946, 0.3255, 0.6688], ["Be", 0.0494, 0.3685, 0.8239], ["O", 0.8516, 0.1826, 0.623], ["O", 0.6779, 0.8183, 0.9672], ["O", 0.757, 0.2336, 0.7308], ["O", 0.7839, 0.5171, 0.8161], ["La", 0.4958, 0.3895, 0.9298], ["O", 0.2431, 0.6043, 0.6892], ["O", 0.714, 0.7712, 0.752], ["O", 0.4186, 0.8258, 0.8126], ["O", 0.9163, 0.7129, 0.7309], ["O", 0.9928, 0.3311, 0.9042], ["La", 0.3022, 0.7733, 0.8589], ["O", 0.8399, 0.664, 0.6285], ["La", 0.8225, 0.085, 0.8613], ["O", 0.4428, 0.1276, 0.9174], ["O", 0.8368, 0.1604, 0.9632], ["La", 0.6955, 0.1377, 0.6625], ["Be", 0.9582, 0.6701, 0.7029], ["O", 0.1307, 0.3029, 0.8093], ["La", 0.0291, 0.1425, 0.9265], ["O", 0.4613, 0.0312, 0.7466], ["Be", 0.7581, 0.6654, 0.739], ["La", 0.6339, 0.8231, 0.7966], ["La", 0.2934, 0.811, 0.7202], ["La", 0.3129, 0.0027, 0.6586], ["O", 0.6928, 0.3381, 0.6265], ["O", 0.1648, 0.3319, 0.9637], ["O", 0.3592, 0.2329, 0.7673], ["La", 0.5311, 0.2264, 0.8644], ["O", 0.6532, 0.4999, 0.7496], ["O", 0.7874, 0.0129, 0.9088], ["O", 0.4895, 0.5027, 0.6287], ["O", 0.3259, 0.14, 0.9652], ["La", 0.5666, 0.8598, 0.9294], ["Be", 0.2908, 0.0295, 0.9027], ["La", 0.1174, 0.1689, 0.7709], ["O", 0.6771, 0.8486, 0.6276], ["O", 0.1942, 0.769, 0.7666], ["La", 0.5408, 0.4175, 0.7995], ["O", 0.7851, 0.0601, 0.7781], ["O", 0.9909, 0.503, 0.9608], ["La", 0.7771, 0.2738, 0.9264], ["O", 0.5453, 0.1962, 0.8132], ["O", 0.8837, 0.5158, 0.6895], ["O", 0.525, 0.5297, 0.9678], ["O", 0.1403, 0.342, 0.6234], ["Be", 0.6732, 0.6752, 0.9553], ["O", 0.0884, 0.7324, 0.8305], ["La", 0.0853, 0.5971, 0.6535], ["O", 0.1885, 0.3949, 0.7449], ["O", 0.2951, 0.0013, 0.8695], ["O", 0.1571, 0.5149, 0.8395], ["La", 0.9045, 0.8935, 0.667]]}, "definitions": "The barrier for holes is the channel's valence edge less the insulator's, and that for electrons is the insulator's conduction edge less the channel's. By our own rule, the glass's valence edge passes over one filled level for every 20 anions, which in oxides usually puts it 0.2 to 0.7 eV under the highest, and with nitrogen can put it further. Its conduction edge passes over up to as many empty levels that are spread over fewer than ten atoms.", "run_times": ["r²SCAN and HSE06 on the channel's crystal (8 atoms): 8 s on 16 vCPUs (Intel Xeon).", "melt, quench and vibrations of the glass with PET-MAD, 6 runs (96 atoms): 1,559 to 2,398 s each on 4 vCPUs (AMD EPYC).", "r²SCAN relaxation of the glass in the DFT code, 6 runs (96 atoms): 263 to 1,312 s each on 16 vCPUs (Intel Xeon).", "levels of the glass in the DFT code, once with HSE06 and twice with dielectric-dependent PBE0, 6 runs (96 atoms): 370 to 572 s each on 16 vCPUs (Intel Xeon).", "melt and quench of the insulator on the channel with PET-MAD, 10 runs (276 atoms): 1,299 to 2,376 s each on 16 vCPUs (AMD EPYC).", "r²SCAN relaxation of the stack in the DFT code, 10 runs (372 atoms): 237 to 580 s each on 16 vCPUs (Intel Xeon)."]}